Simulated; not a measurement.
{"formula": "Y2Cd3Pb3", "space_group": "Pmmm", "property": "orbital make-up of the electronic states", "method": {"name": "r²SCAN, with Löwdin's projections of the states", "program": "our DFT code", "known_error": "In our tests on 61 crystals, our DFT code and VASP agreed within 0.05 eV on a centre and 1 point on a share nine times in ten, but another choice of orbitals often changes a share by 10 to 60% of itself, and typically moves a centre by 0.1 eV, or by 0.3 for an early metal's d and 0.7 for a metal's p."}, "notes": ["Our DFT code projects the states on free atoms' orbitals, made orthogonal by Löwdin's method, and our own script averages over energy, so counts and shares are approximate.", "A shell's centre is the mean energy of the middle 80% of its filled states, over all its element's atoms, and its marks are the means around their 10% and 90% points. Its count includes its share of the bonds, so a formally empty shell has one too.", "In our tests against measurement (in arXiv:1505.05245 and arXiv:2007.11150), r²SCAN put the d states of Zn and Cd 1.6 to 3.2 eV too high.", "Energies are from the Fermi level, and states are counted down to −17 eV. A shell may have gaps between its marks, so its centre is a mean and needn't be a level. Weight in a distant band can pull a mark far out, and the centre too.", "Densities of states are of both spins, and are converged to about 5%, except beside narrow peaks and in dips. Those at the Fermi level are averaged over about 0.1 eV, so beside a steep edge they take in its tail.", "The rest of the states lies in shells that aren't named, such as most elements' outer s, or in no orbital, as between the atoms. Most metals' empty p shells aren't projected on, so their neighbours' counts and shares take in part of that weight.", "The d shell of Y is wide enough to take in part of the neighbours' states, so its weight in the filled states and at the Fermi level can be too high.", "These states are calculated without spin–orbit coupling, which would split Pb 6p."], "values": {"filled_shells": {"Y 4d": {"electrons_per_atom": 2.4, "centre_eV": -2.11, "lower_mark_eV": -7.1, "upper_mark_eV": -0.4}, "Cd 4d": {"electrons_per_atom": 10.0, "centre_eV": -9.23, "lower_mark_eV": -9.6, "upper_mark_eV": -8.9}, "Pb 6s": {"electrons_per_atom": 1.7, "centre_eV": -8.83, "lower_mark_eV": -10.4, "upper_mark_eV": -4.5}, "Pb 6p": {"electrons_per_atom": 3.0, "centre_eV": -2.66, "lower_mark_eV": -6.3, "upper_mark_eV": -0.8}}, "states_at_the_fermi_level_per_eV_per_atom": 0.43, "mean_states_per_eV_per_atom_in_ranges_from_the_fermi_level": {"−1.5 to 0 eV": 0.46, "−0.3 to 0 eV": 0.42, "0 to 0.3 eV": 0.49, "0 to 1.5 eV": 0.46}, "shares_at_the_fermi_level_percent": {"Y 4d": 42, "Pb 6p": 27, "Pb 6s": 4, "Cd 4d": 1, "the rest": 27}, "states_at_the_fermi_level_per_eV_per_atom_of_its_element": {"Y 4d": 0.71, "Cd 4d": 0.007, "Pb 6s": 0.048, "Pb 6p": 0.3}}, "structure": {"cell": {"a": 4.604, "b": 4.948, "c": 9.02}, "sites": [["Y", "2q", 0, 0, 0.2507], ["Cd", "1e", 0, 0.5, 0], ["Cd", "2t", 0.5, 0.5, 0.2364], ["Pb", "1b", 0.5, 0, 0], ["Pb", "1d", 0.5, 0, 0.5], ["Pb", "1g", 0, 0.5, 0.5]], "relaxed_in": "r²SCAN", "starting_structure": "a calculated one from the Alexandria database"}, "ground_state": {"method": "r²SCAN", "program": "our DFT code", "energy_above_hull_meV_per_atom": 8, "magnetic_order": "none"}, "notes_on_the_results": {"notes": ["Within 1.5 eV of the Fermi level the density of states, per eV and atom and averaged over about 0.1 eV, is highest (0.62) at the lower end of that range. Within 1.5 eV of the Fermi level it is lowest (0.34) at +0.45 eV."]}, "run_times": {"this_property": ["Our DFT code, r²SCAN single point with density of states (8 atoms, 224 k-points, 1,456-point k-mesh for the density of states): 26 s on 16 vCPUs (Intel Xeon)."]}}